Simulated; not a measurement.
{"formula": "MgCN2", "space_group": "R-3m", "property": "electric field gradients and quadrupole couplings", "method": {"name": "r²SCAN", "program": "dft", "known_error": "In our tests on 74 crystals, 83 quadrupole couplings of various elements lay typically 10% from the measured ones, and within 25% four times in five, though small ones can be far off."}, "notes": ["The gradients are for atoms at rest. Vzz is the tensor's principal value of largest size. A coupling is the size of eQVzz/h, for the isotope's tabulated quadrupole moment Q (Stone, IAEA, INDC(NDS)-0833, 2021).", "The remaining notes are on the crystal's structure and ground state.", "The gap in r²SCAN is typically 20 to 30% too narrow, by our tests."], "caution": "The crystal's structure or ground state is in some doubt; see the notes after the results.", "structure": {"cell": {"a": 3.264, "c": 14.125}, "sites": [["Mg", "3a", 0, 0, 0], ["C", "3b", 0, 0, 0.5], ["N", "6c", 0, 0, 0.4134]], "relaxed_in": "r²SCAN", "starting_structure": "a calculated one from the Materials Project"}, "values": {"sites": {"Mg": {"Vzz_1e21_V_per_m2": 0.57, "asymmetry": 0.0, "isotope": "25Mg", "quadrupole_coupling_size_MHz": 2.75, "highest_NQR_line_MHz": 0.825}, "C": {"Vzz_1e21_V_per_m2": -4.53, "asymmetry": 0.0}, "N": {"Vzz_1e21_V_per_m2": 1.97, "asymmetry": 0.0, "Vzz_axis": "along c (towards a neighbouring C)", "isotope": "14N", "quadrupole_coupling_size_MHz": 0.974, "highest_NQR_line_MHz": 0.73}}}, "ground_state": {"method": "r²SCAN", "program": "dft", "energy_above_hull_meV_per_atom": 0, "magnetic_order": "none"}, "notes_on_the_results": {"notes": ["By Löwdin's projections, N's p orbital along the axis of Vzz holds 1.40 electrons, and the two across it 1.50 each on average. These counts move charge from anions to cations, so they compare only between sites with like neighbours, and to about 0.03 electron. So small an imbalance says little about the gradient.", "The remaining notes are on the crystal's structure and ground state.", "Learned potentials relaxed some other structures of this formula and put them higher, and DFT didn't calculate them, so one may still be lower."]}, "run_times": {"this_property": ["r²SCAN single point with electric field gradients (4 atoms, 864 k-points): 2 s on 4 vCPUs (AMD EPYC).", "r²SCAN single point (4 atoms, 864 k-points): 5 s on 4 vCPUs (AMD EPYC).", "Together these used 28 vCPU-seconds."]}}